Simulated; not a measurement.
{"formula": "CoSb2O6", "space_group": "P-31m", "property": "Mössbauer parameters", "of": {"nucleus": "121Sb"}, "method": {"name": "r²SCAN", "program": "dft", "known_error": "In our tests its isomer shifts missed 16 measured ones by 0.5 mm/s on average, and its quadrupole couplings missed 83 measured ones of various elements, three of them Sb's, by 10% in the median."}, "notes": ["The parameters are for atoms at rest. Velocities are for the γ ray of 37.13 keV. They are calculated without the U, on the structure and in the magnetic order that r²SCAN+U gave. The coupling is eQVzz, for the ground level's tabulated quadrupole moment Q of −543 mb (Stone, IAEA, INDC(NDS)-0833, 2021).", "The hyperfine field rests on the calculated magnetic order, leaves out its orbital and dipolar parts, and isn't given as a value. At Sb in Pd₂MnSb it was 15% too large (Phys. Rev. C 13, OSTI 7362589).", "The isomer shift is against InSb, from the density at the nucleus by a straight line that is fitted to the measured shifts of 16 sites. In our tests that line put InSb itself at +0.47 mm/s, and not at zero. How well it ranks similar crystals hasn't been tested.", "Spin–orbit coupling is left out, which can move the gradients at and beside Sb. In our tests it moved some heavy elements' by next to nothing, and Bi's in Bi₂Se₃ by over half.", "The gradients are those of the magnetic state, whose order, uneven filling of the orbitals or slight distortion can give a site a gradient or an asymmetry that the structure's symmetry forbids.", "The remaining notes are on the crystal's structure and ground state.", "In our tests on oxides, the gap in r²SCAN with a U missed measured ones by 0.5 eV on average, and was about as often too wide as too narrow.", "r²SCAN+U can choose the wrong magnetic order, or give one to a crystal that really has none."], "caution": "The crystal's structure or ground state is in some doubt; see the notes after the results.", "values": {"sites": {"Sb": {"isomer_shift_mm_per_s": 7.81, "quadrupole_coupling_mm_per_s": -2.74, "Vzz_1e21_V_per_m2": 6.26, "asymmetry": 0, "Vzz_axis": "along c", "contact_hyperfine_field_T": null}}}, "structure": {"cell": {"a": 5.193, "c": 4.481}, "sites": [["Co", "1a", 0, 0, 0], ["Sb", "2d", "1/3", "2/3", 0.5], ["O", "6k", 0.3516, 0, 0.263]], "relaxed_in": "r²SCAN+U (U = 2.3 eV on Co)", "starting_structure": "a calculated one from the Open Quantum Materials Database"}, "ground_state": {"method": "r²SCAN+U", "program": "dft", "energy_above_hull_meV_per_atom": 82, "magnetic_order": "antiferromagnetic"}, "notes_on_the_results": {"notes": ["At Sb the calculation gives a contact hyperfine field of zero.", "By Löwdin's projections, Sb's valence shell holds 1.00 s and 1.76 p electrons, of which the p orbital along the axis of Vzz holds 0.58 electrons, and the two across it 0.59 each on average. These counts move charge from anions to cations, so they compare only between sites with like neighbours, and to about 0.03 electron. In our tests an imbalance of under 0.2 electron followed the gradient poorly. In a few test crystals an s electron was worth about −19 mm/s of shift, and a p electron +1.", "The remaining notes are on the crystal's structure and ground state.", "The crystal lies 82 meV per atom above another structure of this formula, a measured one (COD 1530639) in space group P4_2/mnm.", "The electrons with a U may settle in several states, and this is the lowest that a search found in this cell."]}, "run_times": {"this_property": ["r²SCAN single point (18 atoms, 48 k-points, spin-polarised): 15 s on 4 vCPUs (AMD EPYC).", "r²SCAN single point, 2 runs (18 atoms, 245 k-points, spin-polarised): 14 to 16 s each on 16 vCPUs (AMD EPYC).", "r²SCAN single point with electric field gradients (18 atoms, 245 k-points, spin-polarised): 13 s on 16 vCPUs (AMD EPYC).", "Together these used 12 vCPU-minutes."]}}